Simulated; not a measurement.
{"formula": "Cu6MgOF11", "space_group": "P1", "property": "relaxed structure and formation energy", "method": {"name": "r²SCAN+U (U = 3 eV on Cu)", "program": "dft", "known_error": "On oxides, oxysalts and halides of mono- and divalent Cu in our tests, each left out of the fit of its elements' energies, it missed measured formation enthalpies by 0.02 eV per atom on average. Its competing phases and elements may have used any of our builds. Put on one zero, their energies agreed within 0.13 meV per atom in nine of ten, but about one magnetic run in fifty ended in another state."}, "notes": ["The hull is built from a list of measured and predicted phases of these elements, in the same method. Most of those were relaxed by a learned potential and then loosely by DFT, which in a few left the potential's cell as it was.", "The energies of the metals with a U, and of O₂, F₂ and Cl₂, each have a shift that is fitted to measured formation enthalpies.", "A label such as Cu1 counts that element's sites, in the structure's order.", "The formation energy is relative to Cu's fitted energy, hcp Mg, O₂'s fitted energy and F₂'s fitted energy.", "Its gap is called direct or indirect in the zone of the magnetic cell, which is twice as large as the crystal's primitive cell and folds its bands.", "In our tests on five chlorides and bromides, the gap in r²SCAN with a U was up to 1.5 eV too narrow. We have tested no fluoride, whose gap may be several eV too narrow.", "r²SCAN+U can choose the wrong magnetic order, or give one to a crystal that really has none."], "caution": "Some of these results are doubtful; see the notes after them.", "structure": {"cell": {"a": 5.157, "b": 5.531, "c": 7.845, "alpha": 93.03, "beta": 85.19, "gamma": 79.3}, "sites": [["Cu", "1a", 0, 0, 0], ["Cu", "1a", 0.0492, 0.3976, 0.697], ["Cu", "1a", 0.0103, 0.6328, 0.2097], ["Cu", "1a", 0.3436, 0.0389, 0.2794], ["Cu", "1a", 0.5137, 0.517, 0.0079], ["Cu", "1a", 0.5897, 0.977, 0.7013], ["Mg", "1a", 0.5662, 0.5072, 0.5082], ["O", "1a", 0.273, 0.8012, 0.1104], ["F", "1a", 0.2064, 0.1011, 0.8065], ["F", "1a", 0.3165, 0.3039, 0.4473], ["F", "1a", 0.2518, 0.3202, 0.1275], ["F", "1a", 0.3514, 0.5442, 0.745], ["F", "1a", 0.3611, 0.8203, 0.4575], ["F", "1a", 0.8274, 0.6456, 0.9341], ["F", "1a", 0.8065, 0.2272, 0.5911], ["F", "1a", 0.7369, 0.467, 0.2714], ["F", "1a", 0.7862, 0.9575, 0.2208], ["F", "1a", 0.6986, 0.1968, 0.925], ["F", "1a", 0.849, 0.6746, 0.5876]], "relaxed_in": "r²SCAN+U (U = 3 eV on Cu)", "before_relaxation": {"source": "a calculated one from the Materials Project", "space_group": "P1", "cell": {"a": 5.15, "b": 5.487, "c": 8.436, "alpha": 87.54, "beta": 87.94, "gamma": 82.97}, "sites": [["Cu", "1a", 0, 0, 0], ["Cu", "1a", 0.003, 0.3517, 0.6853], ["Cu", "1a", 0.0116, 0.6045, 0.2375], ["Cu", "1a", 0.357, 0.0274, 0.2498], ["Cu", "1a", 0.511, 0.5433, 0.0107], ["Cu", "1a", 0.519, 0.8865, 0.6836], ["Mg", "1a", 0.5171, 0.4769, 0.4899], ["O", "1a", 0.2556, 0.7709, 0.114], ["F", "1a", 0.19, 0.0496, 0.7838], ["F", "1a", 0.2326, 0.342, 0.3844], ["F", "1a", 0.3068, 0.2798, 0.0776], ["F", "1a", 0.3106, 0.5273, 0.6985], ["F", "1a", 0.3734, 0.8363, 0.4501], ["F", "1a", 0.6789, 0.7975, 0.8986], ["F", "1a", 0.7114, 0.1839, 0.6006], ["F", "1a", 0.7145, 0.4411, 0.2884], ["F", "1a", 0.7857, 0.9244, 0.203], ["F", "1a", 0.7892, 0.3064, 0.9316], ["F", "1a", 0.8036, 0.6424, 0.5866]]}}, "values": {"formation_energy_eV_per_atom": -1.951, "energy_above_hull_meV_per_atom": 81, "band_gap_eV": 0.54, "gap_is_direct": true, "least_direct_gap_eV": 0.54, "density_g_per_cm3": 4.79, "volume_Å3_per_atom": 11.5, "magnetic_order": "antiferromagnetic", "kind_of_order_is_decided_in_this_method": true, "net_moment_μB_per_formula_unit": 0.0, "dimensions_of_bonding": 3, "is_polar": true, "nearest_neighbours_Å": {"Cu–F": 1.86, "Cu–O": 1.91, "Mg–F": 1.93}, "neighbours": {"Cu1": "5 F (3 at 1.88 to 2.02 and 2 at 2.35 to 2.59 Å) and 1 O at 1.92 Å", "Cu2": "6 F (4 at 1.92 to 1.96 and 2 at 2.28 to 2.33 Å) [CuF₆ octahedron, uneven bonds, angles 78 to 109°]", "Cu3": "4 F (3 at 1.86 to 1.98 and 1 at 2.43 Å) and 1 O at 1.92 Å [distorted CuF₄O square pyramid]", "Cu4": "4 F at 1.89 to 2.25 Å and 1 O at 1.92 Å [CuF₄O square pyramid]", "Cu5": "5 F at 1.90 to 2.45 Å and 1 O at 1.91 Å [CuF₅O octahedron, uneven bonds, angles 82 to 103°]", "Cu6": "5 F (4 at 2.05 to 2.25 and 1 at 2.53 Å) [2 more F at 2.84 to 2.91 Å]", "Mg": "6 F at 1.93 to 2.06 Å [MgF₆ octahedron, angles 79 to 97°]", "O": "4 Cu (1 at 1.91 and 3 at 1.92 Å)", "F1": "3 Cu (1 at 1.95, 1 at 1.96 and 1 at 2.05 Å)", "F2, F4 and F5": "2 Cu (1 at 1.89 to 1.94 and 1 at 2.28 to 2.53 Å) and 1 Mg at 1.93 to 2.06 Å", "F3": "4 Cu (3 at 1.98 to 2.08 and 1 at 2.59 Å)", "F6": "4 Cu (1 at 1.94 and 3 at 2.33 to 2.43 Å)", "F7 and F11": "2 Cu at 1.92 to 2.11 Å and 1 Mg at 1.97 to 1.99 Å", "F8": "2 Cu at 1.86 and 2.45 Å and 1 Mg at 1.97 Å", "F9": "3 Cu (1 at 1.94, 1 at 2.02 and 1 at 2.25 Å)", "F10": "3 Cu (1 at 1.88, 1 at 1.90 and 1 at 2.25 Å, the nearest two 130° apart)"}, "shortest_distances_of_other_pairs_Å": {"Cu–Cu": 2.68, "Cu–Mg": 2.96}, "lowest_mixture_of_other_formulas": [{"formula": "CuF2", "space_group": "P2_1/c", "share_of_atoms": 0.632, "formation_energy_eV_per_atom": -1.878, "structure_is_from": "the Materials Project"}, {"formula": "MgF2", "space_group": "P4_2/mnm", "share_of_atoms": 0.158, "formation_energy_eV_per_atom": -3.849, "structure_is_from": "the Materials Project"}, {"formula": "Cu2OF2", "space_group": "C2/c", "share_of_atoms": 0.132, "formation_energy_eV_per_atom": -1.458, "structure_is_from": "our own calculations"}, {"formula": "Cu2O", "space_group": "Pn-3m", "share_of_atoms": 0.079, "formation_energy_eV_per_atom": -0.575, "structure_is_from": "the Materials Project"}], "energy_above_that_mixture_meV_per_atom": 81}, "notes_on_the_results": {"notes": ["DFT reaches this structure both by itself and after a learned potential has taken the relaxation's first steps. No distortion of lower symmetry was looked for, except any that an order of spins or orbitals brings, so the crystal may be unstable against one.", "The crystal's relaxation moved far from the starting structure.", "Through its 0 to 1 O and 4 to 6 F, each Cu shares a face with 0 to 1 Cu, edges with 0 to 2 Cu and 0 to 2 Mg, and corners with 5 to 10 Cu (Cu–F/O–Cu 106 to 136°) and 0 to 2 Mg. Through its 6 F, Mg shares edges with 3 Cu, and corners with 6 Cu.", "Another structure of this formula, one from the Materials Project in space group P1 too, lies 5 meV per atom above the crystal, which counts as a tie, and its volume is about 2% larger.", "Occupations of the d shells' natural orbitals, out of 1 for each spin, with U = 3 eV on Cu: Cu1, majority 1.00 × 3, 0.99 × 2 and minority 1.00 × 2, 0.99 × 2, 0.29; Cu2, majority 1.00 × 3, 0.99 × 2 and minority 1.00 × 3, 0.99, 0.24; Cu3, majority 1.00 × 3, 0.99, 0.98 and minority 1.00 × 3, 0.99, 0.28; Cu4, majority 1.00 × 2, 0.99 × 3 and minority 1.00, 0.99 × 2, 0.98, 0.25. Other sites are left out.", "The electrons with a U may settle in several states, and this is the lowest that a search found in this cell."]}, "run_times": {"relaxation_and_ground_state": ["The learned potential PET-MAD, first guess at the structure, which DFT may not use (19 atoms): 24 s on 4 vCPUs (AMD EPYC).", "r²SCAN+U single point, 77 runs: from 15 s (19 atoms, 100 k-points, light settings) to 1.7 min (38 atoms, 96 k-points, spin-polarised) on 16 vCPUs (AMD EPYC), summing to 53 min.", "r²SCAN+U search for the lowest filling of the orbitals, 2 runs (19 atoms, 12 k-points, spin-polarised, light settings): 2.2 to 2.3 min each on 4 vCPUs (AMD EPYC).", "r²SCAN+U search for the lowest filling of the orbitals (38 atoms, 12 k-points, spin-polarised, light settings): 26 s on 16 vCPUs (AMD EPYC).", "r²SCAN+U relaxation, 8 runs (spin-polarised): from 23 s (19 atoms, 80 k-points, 2 steps) to 4.9 min (19 atoms, 180 k-points, 20 steps) on 16 vCPUs (AMD EPYC), summing to 17 min.", "r²SCAN+U single point with band energies, 2 runs (38 atoms, 96 k-points, spin-polarised): 1.9 min (bands at 14 k-points) and 4.7 min (bands at 196 k-points) on 16 vCPUs (AMD EPYC).", "Together these used 21 vCPU-hours."]}}